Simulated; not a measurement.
{"formula": "Rb2SiP4O13", "space_group": "P-1", "property": "large polarons", "method": {"name": "r²SCAN, by Fröhlich's model and Feynman's solution of it, from the band masses, the Born charges and the vibrations at Γ", "program": "dft", "known_error": "In our tests on six simple semiconductors and halides, the electrons' coupling lay within 20% of the value that follows from measurements in five (listed by Devreese, arXiv:cond-mat/0004497) and was half of it in CuCl (whose measured phonon we took from memory), and holes, edges of d or f bands and compounds of Pb, Bi or Po weren't tested."}, "notes": ["Masses are in electron masses, at the polar phonons' energy from each band edge, and α is the Fröhlich coupling. The model leaves out short-range forces, which can trap a carrier whatever its α.", "Here k is in the reciprocal vectors of the cell that is given.", "The remaining notes are on the crystal's structure and ground state.", "The gap in r²SCAN is typically 20 to 30% too narrow, by our tests."], "structure": {"cell": {"a": 4.865, "b": 7.73, "c": 15.182, "alpha": 84.41, "beta": 83.92, "gamma": 81.97}, "sites": [["Rb", "2i", 0.172, 0.2464, 0.4884], ["Rb", "2i", 0.226, 0.1883, 0.9704], ["Si", "2i", 0.0469, 0.4343, 0.2412], ["P", "2i", 0.1745, 0.9108, 0.6924], ["P", "2i", 0.1826, 0.8131, 0.2118], ["P", "2i", 0.3945, 0.7188, 0.8501], ["P", "2i", 0.4851, 0.5839, 0.3368], ["O", "2i", 0.0141, 0.1016, 0.7081], ["O", "2i", 0.0408, 0.2166, 0.2899], ["O", "2i", 0.0536, 0.653, 0.1933], ["O", "2i", 0.2036, 0.4871, 0.6715], ["O", "2i", 0.2196, 0.5812, 0.8266], ["O", "2i", 0.2303, 0.937, 0.134], ["O", "2i", 0.2965, 0.3582, 0.1555], ["O", "2i", 0.3029, 0.7934, 0.936], ["O", "2i", 0.3138, 0.448, 0.3096], ["O", "2i", 0.3214, 0.922, 0.6027], ["O", "2i", 0.3721, 0.8739, 0.77], ["O", "2i", 0.3846, 0.6497, 0.424], ["O", "2i", 0.4584, 0.7433, 0.2578]], "relaxed_in": "r²SCAN", "starting_structure": "a measured one from the Crystallography Open Database"}, "values": {"electron_frohlich_coupling": 3.42, "electron_polaron_binding_meV": 176, "electron_polaron_mass_m_e": 1.1, "hole_frohlich_coupling": null, "hole_polaron_binding_meV": null, "hole_polaron_mass_m_e": null, "mean_longitudinal_polar_phonon_meV": 49}, "ground_state": {"method": "r²SCAN", "program": "dft", "energy_above_hull_meV_per_atom": 0, "magnetic_order": "none"}, "notes_on_the_results": {"notes": ["ε∞ is 2.39 and ε₀ is 5.92, and 1/ε∞ − 1/ε₀, as a mean over directions, is 0.248. The longitudinal polar modes that screen most lie between 11 and 157 meV. One mean stands for them only roughly.", "Electrons, at Γ: the conductivity mass is 0.52, and α uses ⟨√m⟩² = 0.52. Summed over the polar modes, α is 3.42, and with a mean phonon of 49 meV the length √(ħ/2mω) is 12.2 Å. The polaron is bound by 176 meV, and its mass is 1.1.", "Holes, at the zone-boundary point k = (0, 0.5, 0): their bands are flat in some direction, so they have no mass, and the model doesn't apply."]}, "run_times": {"this_property": ["r²SCAN DFPT Γ-point phonons, permittivity and Born charges with their ground state (40 atoms, 20 k-points, further k-points of its own for the field's response): 3.8 min on 16 vCPUs (Intel Xeon).", "r²SCAN single point with band energies, 2 runs (40 atoms, 20 k-points, bands at 189 k-points): 2.1 to 3.1 min each on 16 vCPUs (Intel Xeon).", "Together these used 2.4 vCPU-hours."]}}